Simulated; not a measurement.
{"formula": "TiOF", "space_group": "P2/m", "property": "a calculation that gave no result", "of": {"calculation": "the spins' linear response", "settings": {"transition": "Néel", "functional": "r2SCAN"}}, "method": {"name": "the spins' linear response, for the crystal as relaxed in r²SCAN+U (U = 1.4 eV on Ti)", "program": "dft"}, "notes": ["The remaining notes are on the crystal's structure and ground state.", "r²SCAN+U can choose the wrong magnetic order, or give one to a crystal that really has none.", "A U can give moments to a compound with one d electron that really has none, as it does the metal SrVO₃, and VO₂, whose ions really pair.", "With a U, an order of the d orbitals can distort a crystal far more than it really does."], "structure": {"cell": {"a": 2.859, "b": 2.957, "c": 3.948, "beta": 91.86}, "sites": [["Ti", "1a", 0, 0, 0], ["O", "1e", 0.5, 0.5, 0], ["F", "1c", 0, 0, 0.5]], "relaxed_in": "r²SCAN+U (U = 1.4 eV on Ti)", "starting_structure": "a calculated one from the Materials Project"}, "ground_state": {"method": "r²SCAN+U", "program": "dft", "energy_above_hull_meV_per_atom": 65, "magnetic_order": "antiferromagnetic"}, "notes_on_the_results": {"notes": ["The calculation in r²SCAN gave no ordering temperature. The response leaves out the U with which the crystal was relaxed. The response couldn't be completed, as happens where a moment dies on the finer mesh or the state is unstable, so there are no values.", "The remaining notes are on the crystal's structure and ground state.", "The crystal's relaxation began in space group P4/mmm with 3 atoms in the primitive cell, and didn't keep that symmetry.", "The crystal lies 65 meV per atom above another structure of this formula, one from our own calculations in space group Pmn2_1."]}, "run_times": {"this_calculation": ["r²SCAN single point (6 atoms, 224 k-points, spin-polarised, light settings): 20 s on 4 vCPUs (AMD EPYC).", "r²SCAN single point with exchange couplings, stopped by an error (6 atoms, 1,458 k-points, spin-polarised): 61 s on 16 vCPUs (AMD EPYC).", "Together these used 18 vCPU-minutes."]}}